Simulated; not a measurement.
{"formula": "Zn4(P2S6)3", "space_group": "C2/m", "property": "point defect", "of": {"defect": "P vacancy", "site": ["P", "4i", 0.0241, 0, 0.8495]}, "method": {"name": "r²SCAN+rVV10 supercell at one k-point, searched from several starting structures in PBEsol, corrected for its size, and set against HSE06's band edges", "program": "VASP 6.6.1, with our DFT code for the band edges and the permittivity, and pydefect 0.10.1 for the correction", "known_error": "This sort of defect wasn't checked systematically, but donors' levels deeper than 0.1 eV were 0.4 eV from measured ones on average, and anion vacancies' 0.6 eV; formation energies were 0.5 eV off for Schottky and Frenkel pairs, nearly all in halides, and a like calculation of neutral oxygen vacancies was 0.8 eV off."}, "notes": ["Charges from +3 to −1 were calculated, in a supercell of 56 atoms whose images lie 10.6 Å apart. There, at one mean-value k-point, away from Γ, VASP relaxed 17 defect structures with PBEsol, and then, with r²SCAN+rVV10, the best at each charge that the defect held. A relaxation stops, often at its first step in the second functional, once it is predicted to gain under 4 meV more in the first or 8 meV in the second, and that gain is counted. One that runs out of steps may have up to 50 meV left. The size correction (after Kumagai and Oba) uses a static permittivity of 4.8 to 7.5 by axis. Of three sites it is on the one that is lowest at a charge of +1, by 1.04 and 2.02 eV in PBEsol. Its other charges were started only there, and on another site its levels may differ.", "The remaining notes are on the crystal's structure and ground state.", "The gap in r²SCAN+rVV10 is typically 20 to 30% too narrow, by our tests."], "caution": "Some of these results are doubtful; see the notes after them.", "values": {"host_band_gap_eV": 2.77, "stable_charges": [1, 0, -1], "transition_levels": [{"charges": "+1/0", "above_valence_band_eV": 1.4, "below_conduction_band_eV": 1.36}, {"charges": "0/-1", "above_valence_band_eV": 1.69, "below_conduction_band_eV": 1.08}], "formation_energy_with_fermi_level_at_valence_band_top_eV": {"+2": 1.41, "+1": 0.63, "0": 2.03, "-1": 3.72}, "formation_energy_with_fermi_level_in_mid_gap_eV": 2.01, "growth_for_these_energies": {"favours_the_defect": "most", "chemical_potentials_from_elements_at_0_K_eV": {"P": -0.68}, "in_equilibrium_with": ["solid Zn₃P₂S₈ from the Materials Project", "solid P₂S₇ from the Materials Project"]}, "opposite_growth": {"chemical_potentials_from_elements_at_0_K_eV": {"P": -0.12}, "in_equilibrium_with": ["solid P₄S₇ from the Materials Project", "solid Zn₂P₂S₆ from the Materials Project"], "adds_to_formation_energy_eV": 0.57}, "unpaired_electrons": {"+1": 0, "0": 1, "-1": 0}, "capture_of_a_carrier": {"charge_before": 0, "captures": "hole", "zero_phonon_line_eV": 1.4, "relaxation_energy_eV": 1.39, "mean_phonon_energy_meV": null, "huang_rhys_factor": null, "classical_barrier_to_nonradiative_capture_eV": null, "emission_peak_if_radiative_eV": null, "emission_width_at_300_K_eV": null}}, "structure": {"cell": {"a": 18.169, "b": 10.608, "c": 6.531, "beta": 95.74}, "sites": [["Zn", "8j", 0.1255, 0.1738, 0.1751], ["P", "4i", 0.0241, 0, 0.8495], ["P", "4i", 0.2805, 0, 0.1228], ["P", "4i", 0.3751, 0, 0.7923], ["S", "4i", 0.0733, 0, 0.3441], ["S", "4i", 0.2583, 0, 0.7954], ["S", "4i", 0.3966, 0, 0.119], ["S", "8j", 0.0804, 0.1621, 0.829], ["S", "8j", 0.0842, 0.3498, 0.3419], ["S", "8j", 0.2474, 0.3383, 0.7469]], "relaxed_in": "r²SCAN+rVV10", "starting_structure": "a measured one from the Crystallography Open Database"}, "ground_state": {"method": "r²SCAN+rVV10", "program": "our DFT code", "energy_above_hull_meV_per_atom": 0, "magnetic_order": "none"}, "notes_on_the_results": {"notes": ["Aligned by the mean electrostatic potential, HSE06's valence-band top lies 0.43 eV below r²SCAN+rVV10's, and its conduction-band bottom 0.37 eV above r²SCAN+rVV10's, whose gap is 1.97 eV with the supercell's settings. Unless it is said below, a deep level stays put while those edges move, so its depth changes by that edge's shift.", "At a charge of +1, one S atom nearby moves 1.8 Å, into the empty site, and then has 2 S at 2.01 to 2.07 Å and 1 P at 2.28 Å. At a charge of 0, with one unpaired electron and 86% of the atoms' spin on two S, one S atom nearby moves 1.2 Å, and then has 1 S at 2.00 Å and 1 Zn at 2.35 Å, while 2 other S atoms move 0.8 to 1.1 Å, and 4 atoms have between them formed 1 S–S bond of 2.00 Å and 1 P–S bond of 2.09 Å. At a charge of −1, one S atom nearby moves 1.5 Å, and then has 1 S at 2.07 Å and 1 Zn at 2.32 Å, while one other S atom moves 1.0 Å, and 4 atoms have between them formed 1 S–S bond of 2.07 Å and 1 P–S bond of 2.10 Å.", "At a charge of 0 the defect can capture a hole from the valence-band top, which frees 1.40 eV. The atoms then rearrange, by 17.2 amu^½ Å in mass-weighted distance, and give 1.39 eV to phonons, so the emission peaks at 0.01 eV. An atom moves by 1.5 Å or more, so that distance is too long if a like site lies nearer. By the forces that set off that motion, the phonons' mean energy is 10 meV, and so the Huang–Rhys factor is 144. That makes the band 0.27 eV wide at half its height in the cold, and 0.64 eV at 300 K. The two states' parabolas cross 0.00 eV up, which is the classical barrier to capture without light. Any error in HSE06's gap passes into these energies. One pair of parabolas doesn't describe so long a move, so the phonons' energy, the Huang–Rhys factor and the barrier can't be trusted. By these energies so much of what the capture frees goes to phonons that it would hardly give light, so its peak and width are only for information. In our tests in GaN, this method's emission peaks were 0.15 to 0.9 eV too low.", "With the Fermi level at the valence-band top, the formation energy is 2.24 eV at a charge of +3. By these runs that charge is never stable, and in a larger cell the defect may not keep it.", "At a charge of +1 it has in effect become S on P's site beside a vacancy of S. No barrier to that change was calculated, so a plain vacancy may persist, with other levels. Only the nearest neighbours are listed, so longer bonds may be left out. HSE06 often makes so wide a gap too narrow, by a few tenths of an eV or, in the widest, by over 2 eV, so levels may lie further from one edge or both than is given, and one just inside the true gap may be missed. The edges' error also passes into the formation energies of charged states, and of those with a shallow or localised carrier."]}, "run_times": {"this_property": ["Our DFT code, r²SCAN single point (28 atoms, 24 k-points): 19 s on 4 vCPUs (AMD EPYC).", "Our DFT code, r²SCAN single point (28 atoms, 64 k-points): 10 s on 16 vCPUs (AMD EPYC).", "Our DFT code, r²SCAN single point with band energies, 4 runs (28 atoms): from 8 s (24 k-points, bands at 11 k-points) to 14 s (24 k-points, bands at 47 k-points) on 16 vCPUs (AMD EPYC), summing to 44 s.", "Our DFT code, HSE06 single point with band energies (28 atoms, 30 k-points, bands at 2 k-points): 5.5 min on 32 vCPUs (AMD EPYC).", "Our DFT code, r²SCAN DFPT Γ-point phonons, permittivity and Born charges with their ground state (28 atoms, 30 k-points, further k-points of its own for the field's response): 2.6 min on 16 vCPUs (AMD EPYC).", "pydefect, finite-size charge corrections, 20 runs: 2 to 3 s each on 4 vCPUs, summing to 44 s.", "Its runs, timed or not, include those on the perfect crystal, and any on an element, but not those behind its hull of competing phases."]}}